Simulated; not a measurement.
{"formula": "YP3O9", "space_group": "Cc", "property": "lattice thermal conductivity", "of": {"temperature_K": 600}, "method": {"name": "the phonons' Boltzmann equation with three-phonon, four-phonon and isotope scattering, and wave-like tunnelling between branches, on forces from r²SCAN", "program": "The DFT code, phono3py 4.13 and FourPhonon 1.3, with our own scripts for the force constants", "known_error": "In our tests near 300 K, some in PBEsol, crystals that were too anharmonic for this method or had imaginary modes came out at 0.3 to 4 times the measured value."}, "notes": ["The crystal is taken as perfectly ordered, and any mixing of its elements on one kind of site, as in a solid solution, would usually lower the conductivity, and greatly if their masses differ widely.", "An element's sites are numbered in the order in which the structure lists them.", "Wavevectors q are in the reciprocal axes of the conventional cell.", "The remaining notes are on the crystal's structure and ground state.", "A real form can lie above another if it is made at high pressure or temperature. DFT can also misrank two forms, as r²SCAN puts rutile above anatase, and hcp Co above bcc.", "The gap in r²SCAN is typically 20 to 30% too narrow, by our tests."], "caution": "Some of these results are doubtful; see the notes after them.", "structure": {"cell": {"a": 14.229, "b": 6.743, "c": 10.078, "beta": 127.59}, "sites": [["Y", "4a", 0, 0.2332, 0], ["P", "4a", 0.152, 0.4114, 0.8349], ["P", "4a", 0.2573, 0.0822, 0.7735], ["P", "4a", 0.3469, 0.3949, 0.6623], ["O", "4a", 0.068, 0.3181, 0.8579], ["O", "4a", 0.1026, 0.4898, 0.1725], ["O", "4a", 0.1363, 0.013, 0.6322], ["O", "4a", 0.2288, 0.4285, 0.4777], ["O", "4a", 0.2505, 0.2529, 0.8774], ["O", "4a", 0.3175, 0.1855, 0.7002], ["O", "4a", 0.3438, 0.0665, 0.3966], ["O", "4a", 0.3603, 0.4527, 0.2798], ["O", "4a", 0.4487, 0.3689, 0.6582]], "relaxed_in": "r²SCAN", "starting_structure": "a calculated one from the Materials Project"}, "values": {"conductivity_W_per_m_K": null}, "ground_state": {"method": "r²SCAN", "program": "dft", "energy_above_hull_meV_per_atom": 12, "magnetic_order": "none"}, "notes_on_the_results": {"notes": ["The conductivity isn't settled, since the calculation gives its phonons a mean width of 18.4% of their frequencies, counting none as over 100%, which is too wide for the method, whose limit is 8%. That width may be the method's error, since the crystal has stiff bonds, with phonons up to 1321 cm⁻¹, and where such bonds swing, as in a molecular ion, this method can overstate four-phonon scattering. Without four-phonon scattering, whose calculated rates are unsure once they are so high, the mean width would be 5.5%. The fitted force constants give no imaginary phonon.", "The solution itself came to 0.97 W/(m K), as a mean over directions. That and the figures below may be far off, and count as no values. In our tests, crystals that were too anharmonic mostly came out at 0.4 to 0.9 times their measured conductivities, but CuI at 4 times. The force constants were fitted to the forces in 142 randomly displaced supercells, with Born charges found by perturbation theory with r²SCAN.", "By direction, the solution came to 0.99 W/(m K) along a, 0.90 along b and 1.13 along c, and its principal values are 0.87, 0.90 and 1.13. The lowest lies 6° from the normal to b and c.", "The heat capacity is 2.37 MJ/(m³ K). In displacements as large as classical thermal motion's, the cubic forces are 18% of the harmonic ones. The strongest bonds set that figure, which says little of a loosely held atom. Over all the modes, most of which carry little heat, the phonons' widths are on average 18.4% of their frequencies, and would be 5.5% without four-phonon scattering. Four-phonon collisions make 51% of the scattering of those that carry the heat.", "Half of the heat is carried by phonons below 212 cm⁻¹, and nine tenths below 773, in a spectrum that reaches 1321 and whose widest gap runs from 780 to 935. Half is carried by free paths of over 0.31 nm, in modes that hold 8.1% of the heat capacity. Half is carried by phonons that are faster than 1.4 km/s, and half by those that live longer than 0.26 ps. These medians follow whichever modes still carry the heat, so more scattering can raise them.", "By frequency, in steps of 200 cm⁻¹ from zero, the shares of the heat are 48, 15, 20, 7, 4 and 5%, with 1% above 1200. By branch, counted from the lowest at each wavevector, the first 6 carry 15, 7, 7, 1, 1 and 1%, and the other 72 together 68%.", "These are the 8 modes with the largest shares of the heat on this mesh of 210 wavevectors, each with its number of equivalent wavevectors, its frequency, speed and lifetime, and their joint share: branch 3 at q = (0, 0, 1/5), ×2, 35 cm⁻¹, 4.0 km/s, 1.2 ps, 2.9%; branch 1 at q = (1/3, 1/7, −1/5), ×4, 30 cm⁻¹, 2.7 km/s, 1.6 ps, 2.8%; branch 1 at q = (0, 1/7, 0), ×2, 20 cm⁻¹, 2.9 km/s, 2.6 ps, 2.7%; branch 1 at q = (1/3, 0, −1/5), ×2, 20 cm⁻¹, 2.4 km/s, 1.9 ps, 1.6%; branch 1 at q = (0, 0, 1/5), ×2, 24 cm⁻¹, 2.9 km/s, 1.1 ps, 1.5%; branch 3 at q = (1/3, 0, 0), ×2, 40 cm⁻¹, 4.0 km/s, 0.54 ps, 1.3%; branch 1 at q = (1/3, 1/7, 0), ×4, 26 cm⁻¹, 2.3 km/s, 0.98 ps, 1.3%; branch 2 at q = (0, 1/7, 1/5), ×4, 33 cm⁻¹, 3.1 km/s, 0.47 ps, 1.1%. The modes nearest Γ also stand for the longer waves that the mesh misses, so their shares, and those of the lowest frequencies, depend on the mesh. The four-phonon rates are sampled at random, so the lifetime and share of a mode that is scattered mostly that way can be far off.", "It would be 34% higher without four-phonon scattering, the same with one isotope of each element, and the same by relaxation times. Tunnelling between modes gives 86% of it, or 0.84 W/(m K), which is left out of the shares of the heat above. In grains of 100 nm, whose walls scatter every phonon, it is 0.97 W/(m K), or 100% as much. That includes 0.84 W/(m K) of tunnelling, which was calculated again with the walls' scattering added to the modes' widths. Of the heat in those grains, tunnelling aside, half is carried below 215 cm⁻¹ and nine tenths below 774, and the lowest three branches carry 29%. With tunnelling, the conductivity within such a grain is 0.99 W/(m K) along a, 0.90 along b and 1.12 along c. Tunnelling isn't calculated again for the mean values without four-phonon scattering and with one isotope of each element, but is held at 0.84 W/(m K).", "By the fitted force constants, the lowest optical mode at Γ is 60 cm⁻¹, with 79% of its kinetic energy on O (30% on O4 and 17% on O9) and 11% on Y; and the lowest mode of the waves that double the cell, at the zone-boundary point q = (1, 0, 0), is 41 cm⁻¹, with 59% of its kinetic energy on O (14% on O6 and 11% on O2), 24% on Y and 18% on P. A mode can be low because its atoms are heavy, so these shares needn't show which atom is held most loosely.", "At 600 K its phonons are strongly damped. Heat then also shifts their frequencies, which is left out, and can change the value by a third or more. The widths and the four-phonon share may be too high, and the conductivity too low, since the crystal has stiff bonds, with phonons up to 1321 cm⁻¹, and where such bonds swing, as in a molecular ion, this method can overstate four-phonon scattering.", "A separate calculation of its harmonic spectrum, by frozen waves, found no imaginary mode at its own wavevectors.", "The remaining notes are on the crystal's structure and ground state.", "The crystal lies 12 meV per atom above another structure of this formula, a measured one (COD 1533452) in space group P2_1/m."]}, "run_times": {"this_property": ["Drawing of randomly displaced supercells: 5 s on 4 vCPUs (AMD EPYC).", "r²SCAN single point, 144 runs: from 7 s (104 atoms, 2 k-points) to 27 s (130 atoms, 6 k-points) on 16 vCPUs, summing to 30 min.", "r²SCAN single point, 2 runs (78 atoms, 2 k-points): 15 to 18 s each on 4 vCPUs (AMD EPYC).", "r²SCAN DFPT permittivity and Born charges with their ground state (26 atoms, 30 k-points, further k-points of its own for the field's response): 83 s on 4 vCPUs (AMD EPYC).", "phono3py and FourPhonon, phonon Boltzmann transport with three-phonon scattering and randomly sampled four-phonon processes, after a fit of force constants to given forces (26 atoms, 210 three-phonon q-points): 21 min on 16 vCPUs (AMD EPYC).", "Together these used 14 vCPU-hours."]}}